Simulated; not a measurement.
{"formula": "MnCo2CuN", "space_group": "P4/mmm", "property": "magnetic ground state among collinear orders", "method": {"name": "r²SCAN", "program": "dft", "known_error": "On metals of V to Ni other than oxides and halides in our tests, it told rightly whether a magnet has a net moment or is an antiferromagnet in 82 of 96, made strong magnets' net moments 14% too large on average, and gave moments to 13 of 22 that have no magnetic order. Its competing phases and elements may have used any of our builds. Put on one zero, their energies agreed within 0.13 meV per atom in nine of ten, but about one magnetic run in fifty ended in another state."}, "notes": ["The moments are spins alone, and a site's is that within a sphere whose radius is about 0.4 of its atom's shortest bond.", "Moments that are too large can reverse the polarisation's sign, as they do in iron.", "In our tests r²SCAN made most magnetic metals' net moments too large, a few by over half. A weak moment can be several times too large, and even a large one may not be real.", "r²SCAN puts the magnetic metals Cr, Fe and Co too low in energy beside many of their compounds, so this crystal's energy above the hull may be too high."], "caution": "Some of these results are doubtful; see the notes after them.", "structure": {"cell": {"a": 3.728, "c": 3.893}, "sites": [["Mn", "1a", 0, 0, 0], ["Co", "2e", 0, 0.5, 0.5], ["Cu", "1c", 0.5, 0.5, 0], ["N", "1b", 0, 0, 0.5]], "relaxed_in": "r²SCAN", "starting_structure": "a calculated one from the Alexandria database"}, "values": {"magnetic_order": "ferromagnetic", "kind_of_order_is_decided_in_this_method": true, "net_moment_μB_per_formula_unit": 6.65, "magnetisation_T": 1.43, "site_moments_μB": {"Mn": 3.08, "Co": 1.52, "Cu": 0.08, "N": 0.03}, "spin_polarisation_at_fermi_level_percent": -56, "list_of_orders": [{"order": "parallel spins", "energy_meV_per_magnetic_atom": 0}, {"order": "spins opposed in 1/4 of the Co–Co pairs at 2.64 Å, 1/4 of the Co–Mn pairs at 2.70 Å, half of the bridged Co–Co pairs at 3.73 Å and half of the Mn–Mn pairs at 3.90 Å", "energy_meV_per_magnetic_atom": 71}, {"order": "spins opposed in half of the Co–Co pairs at 2.64 Å, 1/4 of the Co–Mn pairs at 2.70 Å, half of the bridged Co–Co pairs at 3.73 Å and none of the Mn–Mn pairs at 3.90 Å", "energy_meV_per_magnetic_atom": 78}, {"order": "spins opposed in half of the Co–Co pairs at 2.64 Å, half of the Co–Mn pairs at 2.70 Å, all of the bridged Co–Co pairs at 3.73 Å and all of the Mn–Mn pairs at 3.90 Å", "energy_meV_per_magnetic_atom": 109}, {"order": "Co opposed to Mn (spins opposed in none of the Co–Co pairs at 2.64 Å, all of the Co–Mn pairs at 2.70 Å, none of the bridged Co–Co pairs at 3.73 Å and none of the Mn–Mn pairs at 3.90 Å)", "energy_meV_per_magnetic_atom": 152}]}, "ground_state": {"method": "r²SCAN", "program": "dft", "energy_above_hull_meV_per_atom": 136}, "notes_on_the_results": {"notes": ["By their coarse meshes of k-points, the list's energies can be several meV off.", "The polarisation is averaged over about 0.1 eV, and is negative since it favours the minority spin.", "The pairs that N bridges at over 140° are Co–N–Co at 3.73 Å (180°); and Mn–N–Mn at 3.89 Å (180°).", "This is the lowest state found from ten collinear starts. The list's distances and energies, per Mn or Co atom, are from rougher runs with fewer k-points, on the structure relaxed from parallel spins. With the two compared states relaxed and with the full k-points, the best other state (spins opposed in half of the Co–Co pairs at 2.64 Å, 1/4 of Co–Mn at 2.70 Å, half of bridged Co–Co at 3.73 Å and none of Mn–Mn at 3.90 Å) lies 60 meV per Mn or Co atom higher. The list leaves out further states, from +79 up."]}}